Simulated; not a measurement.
{"formula": "Sr2Sb2Te", "space_group": "I4/mmm", "property": "Mössbauer parameters", "of": {"nucleus": "121Sb"}, "method": {"name": "r²SCAN+rVV10", "program": "dft", "known_error": "In our tests its isomer shifts missed 16 measured ones by 0.5 mm/s on average, and its quadrupole couplings missed 83 measured ones of various elements, three of them Sb's, by 10% in the median."}, "notes": ["The parameters are for atoms at rest. Velocities are for the γ ray of 37.13 keV. The coupling is eQVzz, for the ground level's tabulated quadrupole moment Q of −543 mb (Stone, IAEA, INDC(NDS)-0833, 2021).", "The isomer shift is against InSb, from the density at the nucleus by a straight line that is fitted to the measured shifts of 16 sites. In our tests that line put InSb itself at +0.47 mm/s, and not at zero. How well it ranks similar crystals hasn't been tested.", "Spin–orbit coupling is left out, which can move the gradients at and beside Sb and Te. In our tests it moved some heavy elements' by next to nothing, and Bi's in Bi₂Se₃ by over half."], "structure": {"cell": {"a": 4.311, "c": 17.824}, "sites": [["Sr", "4e", 0, 0, 0.3971], ["Sb", "4d", 0, 0.5, 0.25], ["Te", "2a", 0, 0, 0]], "relaxed_in": "r²SCAN+rVV10", "starting_structure": "a calculated one from the Alexandria database"}, "values": {"sites": {"Sb": {"isomer_shift_mm_per_s": -1.05, "quadrupole_coupling_mm_per_s": 20.8, "Vzz_1e21_V_per_m2": -47.4, "asymmetry": 0, "Vzz_axis": "along c"}}}, "ground_state": {"method": "r²SCAN+rVV10", "program": "dft", "energy_above_hull_meV_per_atom": 95, "magnetic_order": "none"}, "notes_on_the_results": {"notes": ["By Löwdin's projections, Sb's valence shell holds 1.61 s and 3.46 p electrons, of which the p orbital along the axis of Vzz holds 1.51 electrons, and the two across it 0.98 each on average. These counts move charge from anions to cations, so they compare only between sites with like neighbours, and to about 0.03 electron. In our tests such counts followed large changes of a gradient, but not always those of about 10%. In a few test crystals an s electron was worth about −19 mm/s of shift, and a p electron +1."]}, "run_times": {"this_property": ["r²SCAN+rVV10 single point with electric field gradients (5 atoms, 2,352 k-points): 8 s on 16 vCPUs (AMD EPYC).", "r²SCAN+rVV10 single point with electric field gradients (5 atoms, 1,125 k-points): 16 s on 4 vCPUs (AMD EPYC).", "r²SCAN+rVV10 single point (5 atoms, 512 k-points): 14 s on 4 vCPUs (AMD EPYC).", "Together these used 4.1 vCPU-minutes."]}}